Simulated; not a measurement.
{"formula": "CdSc2Se4", "space_group": "Fd-3m", "property": "point defect", "of": {"defect": "Cd on Sc's site"}, "method": {"name": "DD-RSH-CAM supercell at one k-point, with the atoms held where r²SCAN+rVV10 left them after a search in PBEsol, and corrected for its size", "program": "VASP 6.6.1, with our DFT code for the band gap and the permittivities, and pydefect 0.10.1 for the correction"}, "notes": ["Charges from +1 to −1 were calculated, in a supercell of 56 atoms whose images lie 11.2 Å apart. There, at one mean-value k-point, away from Γ, VASP relaxed eight defect structures with PBEsol, and then, with r²SCAN+rVV10, the best at each charge that the defect held. A relaxation stops, often at its first step in the second functional, once it is predicted to gain under 4 meV more in the first or 8 meV in the second, and that gain is counted. One that runs out of steps may have up to 50 meV left. The size correction (after Kumagai and Oba) uses a static permittivity of 15.5.", "Only the nearest neighbours are listed, so longer bonds may be left out.", "A shallow level's depth isn't the hybrid's own, since the model takes its mass and permittivity from the study in r²SCAN."], "caution": "Some of these results are doubtful; see the notes after them.", "values": {"host_band_gap_eV": 1.7, "stable_charges": [0, -1], "transition_levels": [{"charges": "0/-1", "above_valence_band_eV": 0.04, "below_conduction_band_eV": 1.66, "kind": "shallow acceptor"}]}, "structure": {"origin_choice": 2, "cell": {"a": 11.229}, "sites": [["Cd", "8a", 0.125, 0.125, 0.125], ["Sc", "16d", 0.5, 0.5, 0.5], ["Se", "32e", 0.2596, 0.2596, 0.2596]], "relaxed_in": "r²SCAN+rVV10", "starting_structure": "a calculated one from the Materials Project"}, "ground_state": {"method": "r²SCAN+rVV10", "program": "our DFT code", "energy_above_hull_meV_per_atom": 0, "magnetic_order": "none"}, "notes_on_the_results": {"notes": ["VASP then ran DD-RSH-CAM on two of the defect's structures and on the perfect cell, with the atoms held. Those are the states that were stable in r²SCAN or might become so, and the hybrid hasn't tested any other charge. The valence-band top is the perfect cell's highest level, moved by r²SCAN's step from its k-point to the true top, and the gap of 1.7 eV is DD-RSH-CAM's by our DFT code. DD-RSH-CAM's share of exact exchange falls from 100% at short range to 13% at long range, which is the inverse of the crystal's electronic permittivity, and is half way between at 0.4 Å.", "As the Fermi level rises through the gap, the defect's charge goes from 0 to −1. (0/−1) is shallow: no deeper state of its hole was found, and a hydrogen-like model with a calculated band mass of 0.78 free-electron masses binds it by roughly 0.044 eV. No positive state was found to be stable in the gap.", "Counting from the valence-band top, the study from r²SCAN+rVV10's energies, in HSE06's gap of 1.4 eV, has (0/−1) shallow, about 0.044 eV from the valence-band top by a hydrogen-like model.", "At a charge of −1, it has 6 Se at 2.77 to 2.80 Å, where Sc had 6 Se at 2.70 Å.", "In DD-RSH-CAM some of the charge is in a band at a charge of 0, so that state is left out.", "These further numbers aren't settled. A state at a charge of 0 isn't counted, since some of the charge is in a band. If it is counted, then by DD-RSH-CAM's own states, at 0 and −1, (0/−1) lies 0.24 eV above the valence-band top. The energy of so spread a hole depends on the cell. At its one k-point, the perfect crystal's highest filled level lies 0.14 eV below the valence-band top, and the hole gains up to 0.21 eV by exchange with itself.", "The remaining notes are on the crystal's structure and ground state.", "At its size, the gap in r²SCAN+rVV10 is typically 20 to 40% too narrow, by our tests, and can be under half the real one."], "on_the_method": {"known_error": "This sort of defect wasn't checked systematically, but donors' levels deeper than 0.1 eV were 0.4 eV from measured ones on average, and anion vacancies' 0.2 eV."}}, "run_times": {"this_property": ["Our DFT code, r²SCAN DFPT permittivity and Born charges with their ground state (14 atoms, 4×4×4 k-mesh, 6×6×6 k-mesh for the density and further k-points of its own for the field's response): 36 s on 16 vCPUs (AMD EPYC).", "Our DFT code, RPA@r²SCAN dielectric matrix at one q-point with its ground state (14 atoms, 1 k-point, 1,477 empty bands, 150 eV screening cutoff): 37 s on 16 vCPUs (Intel Xeon).", "Our DFT code, DD-RSH-CAM single point (14 atoms, 4×4×4 k-mesh): 1.7 min on 16 vCPUs (Intel Xeon).", "Our DFT code, r²SCAN single point, 2 runs (14 atoms): 6 s (3×3×3 k-mesh) and 10 s (5×5×5 k-mesh) on 4 vCPUs (AMD EPYC).", "Our DFT code, r²SCAN single point with band energies, 2 runs (14 atoms, 4×4×4 k-mesh): 10 s (bands at 2 k-points) and 20 s (bands at 32 k-points) on 4 vCPUs (AMD EPYC).", "Our DFT code, HSE06 single point (14 atoms, 4×4×4 k-mesh): 33 s on 16 vCPUs (AMD EPYC 9R45).", "Our DFT code, r²SCAN single point with band energies (14 atoms, 4×4×4 k-mesh, bands at 4 k-points): 5 s on 4 vCPUs (AMD EPYC 9R45).", "Our DFT code, r²SCAN DFPT Γ-point phonons, permittivity and Born charges with their ground state (14 atoms, 4×4×4 k-mesh, 6×6×6 k-mesh for the density and further k-points of its own for the field's response): 2.4 min on 4 vCPUs (Intel Xeon 6975P-C).", "pydefect, finite-size charge corrections, 8 runs: 2 to 3 s each on 4 vCPUs, summing to 17 s.", "Its runs, timed or not, include those on the perfect crystal, and the semilocal search for the defect's structures."]}}